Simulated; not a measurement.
{"formula": "MnFe2Ge2", "space_group": "Pmma", "property": "plasma frequency and Fermi velocity", "method": {"name": "r²SCAN", "program": "The DFT code and BoltzTraP2 26.3.1", "known_error": "In our tests on 28 metals, its plasma frequencies missed the measured ones by 13% in the median and were mostly too high, most of all in the magnets Fe and FeSn, at 1.7 and 2.6 times the measured."}, "notes": ["BoltzTraP2 interpolated the bands from 340 irreducible k-points. The sums over the Fermi surface are at 300 K, without spin–orbit coupling. The plasma frequency is Drude's, unscreened. All electrons are taken to have one mean free path λ, which isn't calculated. Correlations that make electrons heavier are left out.", "These are the figures of the magnetic order that is given, and can change much with that order.", "The remaining notes are on the crystal's structure and ground state.", "r²SCAN puts the magnetic metals Cr, Fe and Co too low in energy beside many of their compounds, so one that has been made can seem unstable, most of all where that element is among its competing phases.", "r²SCAN can give a metal moments that are too large, or that the real one lacks, and can choose the wrong order."], "caution": "The crystal's structure or ground state is in some doubt; see the notes after the results.", "structure": {"cell": {"a": 5.166, "b": 4.023, "c": 6.776}, "sites": [["Mn", "2a", 0, 0, 0], ["Fe", "2d", 0, 0.5, 0.5], ["Fe", "2f", 0.25, 0.5, 0.1817], ["Ge", "2e", 0.25, 0, 0.3779], ["Ge", "2f", 0.25, 0.5, 0.8206]], "relaxed_in": "r²SCAN", "starting_structure": "a calculated one from the Alexandria database"}, "values": {"plasma_frequency_eV": 1.83, "rms_fermi_velocity_1e5_m_per_s": 1.94, "resistivity_times_mean_free_path_1e-16_ohm_m2": 30.8, "lowest_plasma_frequency_eV": 1.65, "highest_plasma_frequency_eV": 2.13, "resistivity_times_mean_free_path_along_best_axis_1e-16_ohm_m2": 24.1, "resistivity_times_mean_free_path_along_worst_axis_1e-16_ohm_m2": 35.9}, "ground_state": {"method": "r²SCAN", "program": "dft", "energy_above_hull_meV_per_atom": 65, "magnetic_order": "antiferromagnetic"}, "notes_on_the_results": {"notes": ["The plasma frequency is 2.13 eV along b, 1.67 along a and 1.65 along c, with a root mean square of 1.83.", "The resistivity times λ is 24.1 × 10⁻¹⁶ Ω m² along b, 35.6 along a and 35.9 along c, with a harmonic mean of 30.8.", "The remaining notes are on the crystal's structure and ground state.", "In its magnetic order, a distortion shifts atoms by up to 0.08 Å, which is averaged out in the structure that is given."]}, "run_times": {"this_property": ["r²SCAN single point with band energies, 5 runs (20 atoms, 320 k-points, spin-polarised): from 60 s (bands at 60 k-points) to 2.6 min (bands at 320 k-points) on 16 vCPUs (AMD EPYC), summing to 10 min.", "BoltzTraP2, band interpolation and Boltzmann transport, 3 runs (20 atoms, 16 bands): from 3 s (340 irreducible k-points) to 4 s (140 irreducible k-points) on 4 vCPUs (AMD EPYC), summing to 11 s.", "Together these used 2.8 vCPU-hours."]}}